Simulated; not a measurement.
{"formula": "Co0.75Zn0.25PtF6", "space_group": "R-3", "property": "random alloy", "of": {"alloy": "Co1-xZnxPtF6", "x": 0.25}, "method": {"name": "r²SCAN+U (U = 2.3 eV on Co) on a special quasirandom cell of 128 atoms, at 0 K and without the entropy of mixing; the gap is HSE06's without spin–orbit coupling, from that cell's highest filled level to its lowest empty one", "program": "The DFT code, and icet 4.0 for the arrangement", "known_error": "In our tests on 44 magnetic insulators of 3d metals, HSE06 missed the measured gap, mostly an edge of absorption, by 0.7 eV on average, and was usually too wide."}, "notes": ["The gap is that of one small arrangement, whose outermost levels may lie on a few atoms, so it can differ in a larger cell.", "In our tests two codes' mixing energies differed by up to 1.3 meV per atom, which here would be 0.06 eV in the interaction parameter.", "r²SCAN+U can choose the wrong magnetic order for an end member, or give one to a crystal that really has none.", "Spin–orbit coupling is left out, which may narrow the gap.", "The cell holds only 4 Zn atoms, so it is a rough stand-in for a random alloy.", "The distances are means over each shared site's 6 nearest atoms."], "values": {"band_gap_eV": 3.45, "mixing_energy_meV_per_atom": 0.1, "interaction_parameter_eV_per_shared_site": 0.003, "formation_energy_eV_per_atom": -1.907, "net_spin_moment_μB_per_atom": 0.28, "mean_sizes_of_spin_moments_in_atomic_spheres_μB": {"Co": 2.64}, "density_g_per_cm3": 6.22, "volume_Å3_per_atom": 12.33, "volume_above_vegards_law_percent": 0.0, "mean_nearest_neighbour_distances_Å": {"Co–F": 2.02, "Zn–F": 2.02}}, "structure": {"cell": {"a": 4.992, "c": 13.71}, "sites": [[{"Co": 0.75, "Zn": 0.25}, "3a", 0, 0, 0], ["Pt", "3b", 0, 0, 0.5], ["F", "18f", 0.0086, 0.3546, 0.2487]], "relaxed_in": "r²SCAN+U", "starting_structure": "one between the relaxed CoPtF6 and ZnPtF6, both begun in the structure of CoPtF6, which is a measured one from the Crystallography Open Database"}, "ground_state": {"method": "r²SCAN+U", "program": "dft", "energy_above_hull_meV_per_atom": 0}, "notes_on_the_results": {"notes": ["The cell's spins were started in the ferromagnetic order that was found for CoPtF6, with its ions' orbitals filled as in the end members. No other start was tried, so a lower state may exist, and a real alloy's spins may be disordered. The mixing energy is taken from each end member's own lowest state, which for ZnPtF6 has no moments.", "The structure is the supercell's average, in CoPtF6's symmetry, and the atoms lie up to 0.01 Å from its sites. A learned potential took the relaxation's first steps, and DFT finished it.", "The formation energy is relative to Co's fitted energy, hcp Zn, fcc Pt and F₂'s fitted energy."]}, "run_times": {"this_property": ["r²SCAN+U single point, 14 runs: from 5 s (8 atoms, 98 k-points, light settings) to 20 s (8 atoms, 432 k-points, spin-polarised) on 4 vCPUs (AMD EPYC), summing to 2.0 min.", "r²SCAN+U single point, 4 runs (spin-polarised): from 9 s (16 atoms, 64 k-points, light settings) to 28 s (16 atoms, 256 k-points) on 16 vCPUs (AMD EPYC), summing to 70 s.", "r²SCAN+U search for the lowest filling of the orbitals, 2 runs (8 atoms, 3×3×3 k-mesh, spin-polarised, light settings): 5 to 16 s each on 4 vCPUs (AMD EPYC).", "r²SCAN+U relaxation (8 atoms, 98 k-points, spin-polarised, 7 steps): 13 s on 4 vCPUs (AMD EPYC).", "r²SCAN+U single point with band energies, 3 runs (8 atoms, 8×8×8 k-mesh, spin-polarised): from 9 s (bands at 49 k-points) to 14 s (bands at 138 k-points) on 16 vCPUs (AMD EPYC), summing to 32 s.", "r²SCAN+U single point with band energies (8 atoms, 4×4×4 k-mesh, bands at 11 k-points, spin-polarised): 9 s on 4 vCPUs (AMD EPYC).", "r²SCAN+U+SOC single point with band energies (8 atoms, 4×4×4 k-mesh, bands at 11 k-points): 30 s on 4 vCPUs (AMD EPYC).", "The learned potential PET-MAD, first guess at the structure, which DFT may not use (8 atoms): 13 s on 4 vCPUs (Intel Xeon).", "r²SCAN single point, 2 runs (8 atoms): 6 s (432 k-points) and 8 s (100 k-points, spin-polarised) on 4 vCPUs.", "r²SCAN relaxation (8 atoms, 100 k-points, 6 steps): 7 s on 4 vCPUs (Intel Xeon).", "r²SCAN single point with band energies, 3 runs (8 atoms, 432 k-points): from 6 s (bands at 30 k-points) to 12 s (bands at 138 k-points) on 4 vCPUs (AMD EPYC), summing to 24 s.", "The learned potential PET-OMat, relaxations of the shaken end members, with the choice of their supercell (128 atoms): 33 s on 4 vCPUs (AMD EPYC).", "icet and the learned potential PET-OMat, search for a special quasirandom structure, and its relaxation to start DFT from (128 atoms): 23 s on 4 vCPUs (AMD EPYC).", "r²SCAN+U relaxation (128 atoms, 8 k-points, spin-polarised, 6 steps): 3.5 min on 16 vCPUs (AMD EPYC).", "r²SCAN+U single point (128 atoms, 3×3×3 k-mesh, spin-polarised): 4.7 min on 16 vCPUs (AMD EPYC).", "r²SCAN+U single point with band energies, 3 runs (128 atoms, 3×3×3 k-mesh, spin-polarised): from 10 min (bands at 26 k-points) to 28 min (bands at 16 k-points) on 16 vCPUs, summing to 54 min.", "HSE06 single point (128 atoms, 8 k-points, spin-polarised): 10 min on 32 vCPUs (Intel Xeon).", "Together these used 23 vCPU-hours.", "Of these, the runs added for a random alloy's supercell (methods run: r²SCAN+U, a learned potential, r²SCAN, HSE06) used 23 vCPU-hours.", "A calculation may also rest on runs that weren't added for it.", "Its runs, timed or not, include those on its pure end members."]}}